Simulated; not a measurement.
{"formula": "PrScO3", "space_group": "Pnma", "property": "the electronic and static permittivities, Born charges and optical vibrations at Γ", "method": {"name": "the dielectric response, starting from the crystal as relaxed in r²SCAN+D4", "program": "our DFT code", "run_in": "r²SCAN+D4", "as_run": ["Our DFT code calculated the response to a field by perturbation theory in r²SCAN, and the vibrations at Γ from displacements in r²SCAN+D4, for the relaxed crystal."], "by_quantity": ["birefringence: r²SCAN, of the electrons alone, at long wavelengths; in size", "electronic permittivity: r²SCAN", "refractive index: r²SCAN, of the electrons alone, at long wavelengths"], "in_general": "Perturbation theory gives the electronic permittivity and, except in most magnets, the Born charges. Where it can't take the ground state's functional, another stands in. Harmonic vibrations give the ions' part. Against measurements, r²SCAN's electronic permittivity was typically 5% off (HSE06's 2%), at worst 31% high or 66% low, and the top frequency 3%. Across 120 crystals, r²SCAN's static permittivity was typically 4% off below 20, and 21% above. Our DFT code gives the electrons' response and force constants. A repeat uses VASP. Our own scripts take slopes where runs give only forces or Berry phases, impose symmetry and sum rules, find the modes, and apply Gonze and Lee's formulas.", "caveats": ["Our PAW files hold the 4f electrons of Pr in the core, as those of a trivalent ion, so its 4f moments and levels are left out unless a method treats that shell by name."]}, "notes": ["Our DFT code calculated the response to a field by perturbation theory in r²SCAN, and the vibrations at Γ from displacements in r²SCAN+D4, for the relaxed crystal."], "values": {"electronic_permittivity": "4.56 (in r²SCAN)", "static_permittivity": 23.4, "refractive_index": "2.136 (in r²SCAN)", "birefringence": "0.054 (in r²SCAN)", "lowest_optical_vibration_at_Γ_in_cm⁻¹": 93, "highest_vibration_at_Γ_without_the_longitudinal_shift_in_cm⁻¹": 677, "highest_vibration_at_Γ_with_the_longitudinal_shift_in_cm⁻¹": 677}, "structure": {"cell": {"a": 5.797, "b": 8.035, "c": 5.607}, "sites": [["Pr", "4c", 0.0532, 0.25, 0.4857], ["Sc", "4a", 0, 0, 0], ["O", "4c", 0.4642, 0.25, 0.6029], ["O", "8d", 0.2025, 0.5547, 0.7017]], "relaxed_in": "r²SCAN+D4", "starting_structure": "a measured one from the Crystallography Open Database"}, "notes_on_the_results": {"notes": ["Electronic permittivity ε∞, with the ions held: 4.60 along a, 4.43 along b and 4.66 along c, with a mean of 4.56. Well below the gap and above the vibrations, the mean gives a refractive index of 2.136, and the birefringence is 0.054.", "Born charges in e, as means over directions: Pr +4.00, Sc +4.00, O1 −2.69 (principal values −3.17, −2.86 and −2.02), O2 −2.66 (principal values −3.30, −2.48 and −2.19).", "Static permittivity, with the ions free and the cell held: 21.9 along a, 23.3 along b and 25.1 along c, with a mean of 23.4. Of the 18.9 that the ions add to the mean, 3.49 comes from the vibration at 173 cm⁻¹ (kinetic energy 54% O, 31% Pr and 15% Sc), 3.21 from that at 156 cm⁻¹ (63% O, 23% Pr and 14% Sc) and 2.11 from that at 197 cm⁻¹ (39% O, 37% Pr and 24% Sc). The lowest vibration that adds 0.1 or more is at 109 cm⁻¹ (82% Pr and 13% Sc), and adds 0.19. The polar vibrations' mean frequency, weighted by what each adds and taken over inverse squares, is 212 cm⁻¹.", "Optical vibrations at Γ, without the longitudinal shift, run from 93 to 677 cm⁻¹, and number 57. The lowest one's kinetic energy is 84% Pr and 11% O, and the highest one's 100% O. With the field that a long polar wave brings, the polar vibrations reach 662 cm⁻¹ at most, so the highest frequency is still the 677 of one that isn't polar."]}, "run_times": {"this_calculation": ["Our DFT code, r²SCAN+D4 finite-difference Γ-point phonons with their ground state (20 atoms, 36 k-points): 2.0 min on 16 vCPUs (AMD EPYC).", "Our DFT code, r²SCAN DFPT permittivity and Born charges with their ground state (20 atoms, 36 k-points, 144-point k-mesh for the field's response in a reduced basis): 69 s on 16 vCPUs (AMD EPYC).", "Together these used 51 vCPU-minutes."]}}